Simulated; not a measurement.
{"formula": "C11H7N", "space_group": "P2_1", "property": "spin–orbit splittings at the band edges", "method": {"name": "r²SCAN with spin–orbit coupling", "program": "dft", "known_error": "In our tests on 11 semiconductors with no atom heavier than tellurium, r²SCAN's split-off energies were typically 5% under the measured ones (in Carrier and Wei, arXiv:cond-mat/0403409), while its gaps are usually too narrow, and its spin splittings have had only one test against measurement (Sakano et al., arXiv:1205.3005)."}, "notes": ["The bands, and so the gap, were made self-consistent with spin–orbit coupling, with no atom moved.", "Coordinates of k are in the reciprocal axes of the conventional cell.", "The remaining notes are on the crystal's structure and ground state.", "In a crystal of molecules, the gap in r²SCAN+rVV10 was typically 35 to 45% narrower than by G₀W₀ in our tests."], "structure": {"cell": {"a": 3.836, "b": 13.441, "c": 7.294, "beta": 100.04}, "sites": [["C", "2a", -0.0007, 0, 0.2441], ["C", "2a", 0.0345, 0.5451, 0.0794], ["C", "2a", 0.0304, 0.1117, 0.7826], ["C", "2a", 0.0834, 0.0665, 0.1067], ["C", "2a", 0.211, 0.1988, 0.831], ["C", "2a", 0.2764, 0.1554, 0.162], ["C", "2a", 0.3389, 0.2224, 0.0195], ["C", "2a", 0.3552, 0.8334, 0.7446], ["C", "2a", 0.4037, 0.1794, 0.3498], ["C", "2a", 0.4175, 0.7669, 0.6047], ["C", "2a", 0.4723, 0.8113, 0.9287], ["H", "2a", 0.0666, 0.5937, 0.3622], ["H", "2a", 0.1821, 0.4773, 0.1175], ["H", "2a", 0.2104, 0.9012, 0.7034], ["H", "2a", 0.2564, 0.2516, 0.7251], ["H", "2a", 0.3204, 0.7863, 0.4607], ["H", "2a", 0.358, 0.1278, 0.4574], ["H", "2a", 0.4229, 0.8614, 0.0383], ["N", "2a", 0.0775, 0.4465, 0.6448]], "relaxed_in": "r²SCAN+rVV10", "starting_structure": "a measured one from the Crystallography Open Database"}, "values": {"r²SCAN_gap_without_the_coupling_eV": 2.72, "r²SCAN_gap_with_the_coupling_eV": 2.72, "valence_top_at": "Γ", "conduction_bottom_at": "zone-boundary point k = (0, 0, 0.5)", "valence_spin_splitting_meV": 0, "valence_spin_splitting_coefficient_α_eV_Å": "under 0.05", "conduction_spin_splitting_meV": 0, "conduction_spin_splitting_coefficient_α_eV_Å": "under 0.05"}, "ground_state": {"method": "r²SCAN+rVV10", "program": "dft", "energy_above_hull_meV_per_atom": 208, "magnetic_order": "none"}, "notes_on_the_results": {"notes": ["Without the coupling, neither edge is a threefold level that lies clear of the other bands, so no split-off energy is given.", "Spins at the valence edge: the band's two branches lie within 1 meV of each other. Near Γ they have no splitting that is linear in k, or one with a coefficient under 0.05 eV Å.", "Spins at the conduction edge: the band's two branches lie within 1 meV of each other. Near the zone-boundary point k = (0, 0, 0.5) they have no splitting that is linear in k, or one with a coefficient under 0.05 eV Å."]}, "run_times": {"this_property": ["r²SCAN single point (38 atoms, 24 k-points): 24 s on 4 vCPUs (Intel Xeon).", "r²SCAN single point (38 atoms, 112 k-points): 24 s on 16 vCPUs (Intel Xeon).", "r²SCAN single point with band energies, 3 runs (38 atoms, 24 k-points): from 10 s (bands at 28 k-points) to 43 s (bands at 110 k-points) on 16 vCPUs (Intel Xeon), summing to 64 s.", "r²SCAN+SOC single point with band energies (38 atoms, 24 k-points, with a search for the band edges over many further k-points): 95 s on 16 vCPUs (Intel Xeon).", "Together these used 50 vCPU-minutes."]}}